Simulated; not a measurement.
{"formula": "CsIrP", "space_group": "P4/nmm", "property": "orbital make-up of the electronic states", "method": {"name": "r²SCAN+rVV10, with Löwdin's projections of the states", "program": "our DFT code", "known_error": "In our tests on 61 crystals, our DFT code and VASP agreed within 0.05 eV on a centre and 1 point on a share nine times in ten, but another choice of orbitals often changes a share by 10 to 60% of itself, and typically moves a centre by 0.1 eV, or by 0.3 for an early metal's d and 0.7 for a metal's p."}, "notes": ["Our DFT code projects the states on free atoms' orbitals, made orthogonal by Löwdin's method, and our own script averages over energy, so counts and shares are approximate.", "The values leave out spin–orbit coupling."], "caution": "The crystal's structure or ground state is in some doubt; see the notes after the results.", "values": {"filled_shells": null, "shares_at_the_fermi_level_percent": null}, "structure": {"origin_choice": 2, "cell": {"a": 3.959, "c": 11.815}, "sites": [["Cs", "2c", 0.25, 0.25, 0.284], ["Ir", "2a", 0.75, 0.25, 0], ["P", "2c", 0.25, 0.25, 0.8928]], "relaxed_in": "r²SCAN+rVV10", "starting_structure": "a calculated one from the Alexandria database"}, "ground_state": {"method": "r²SCAN+rVV10", "program": "our DFT code", "energy_above_hull_meV_per_atom": 0, "magnetic_order": "ferromagnetic", "kind_of_order_is_decided_in_this_method": false}, "notes_on_the_results": {"notes": ["A run for this analysis departs from the ground state's: a moment differs by 0.25 μB. So one of the two isn't converged, or they are in different states. For that reason its figures, which follow, don't count as the crystal's values. Filled states per atom, of the shells that this analysis covers, with their centre, and in brackets their mean energies around the 10% and the 90% mark: Cs 5p, 6.0 electrons at −10.57 eV (−11.06 to −9.98); Ir 5d, 7.8 electrons at −4.21 eV (−6.85 to −2.00); P 3p, 3.7 electrons at −5.08 eV (−8.09 to −1.65). Energies are from the Fermi level, and states are counted down to −12 eV, or −17 for Cs 5p and P 3p. A shell may have gaps between its marks, and a little weight in a distant band can pull either one far out.", "A run for this analysis departs from the ground state's: a moment differs by 0.25 μB. So one of the two isn't converged, or they are in different states. For that reason its figures, which follow, don't count as the crystal's values. States at the Fermi level, per eV and per atom of each element: Ir 5d 0.188 and P 3p 0.225. So the states there are 18% Ir 5d, 22% P 3p and 60% in other orbitals. All the states, of both spins, per eV and atom: 0.343 at the Fermi level. Below it they average 0.404 over 0.3 eV and 0.242 over 1.5 eV, and above it 0.500 and 0.681. Within 1.5 eV of the Fermi level, and averaged over about 0.1 eV, that density is highest (1.10) at +0.85 eV. It is lowest (0.16) at −0.80 eV. The empty d shell of Cs isn't projected on, though those of Ca, Sr and Ba are. So the other atoms' figures take in part of that weight, and can read up to about a fifth higher than they would beside one of those three.", "The remaining notes are on the crystal's structure and ground state.", "The magnetic order is undecided, since no order with opposed spins was tried. DFT often gives a metal weak moments that the real one lacks, so this one's may not be real."]}, "run_times": {"this_property": ["Our DFT code, r²SCAN+rVV10 single point with density of states, 2 runs (6 atoms, 1,734-point k-mesh for the density of states, spin-polarised): 23 s (980 k-points) and 32 s (243 k-points) on 16 vCPUs."]}}